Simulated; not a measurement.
{"material": "NbRh on InGaAs₂(001)", "family": "metallic compounds on III–V and II–VI semiconductors", "design": {"semiconductor": "InGaAs2", "face": "(001)", "contact": "NbRh"}, "name": "NbRh on InGaAs₂(001)", "semiconductor": "InGaAs2", "semiconductor_face": "(001)", "contact": "NbRh", "contact_structure": "relaxed from COD 2310202", "contact_space_group": "P4/mmm", "spin": "none, so any magnetic order is left out", "terminating_element": null, "segregated_element": null, "method": "Periodic cells of alternating semiconductor and contact, each with two interfaces and its own orientation of the contact, which takes the strain. The learned potential PET-MAD chose each cell's endings and arrangement. Our DFT code then relaxed all but the semiconductor's middle in r²SCAN (PAW, 480 eV). A barrier joins r²SCAN's Fermi level to the bulk's HSE06 band edges through the electrostatic potential in that middle, with spin–orbit coupling in the valence edge. It and the interface energy are means of the cell's two interfaces. The interface energy is against the bulk semiconductor and the strained contact, whose strain energy is the learned potential's, at the chemical potentials given, which are in the middle of any range that is left free, and against the pure element for any added atoms. That with no reservoir has each cell at the potentials that favour it least, of those that the two crystals allow with the difference between the two mixed elements held as given. A relaxation has settled once its forces are under 0.12 eV/Å and the next step promises under 0.03 eV, or once they are under 0.35 eV/Å and two steps have gained under 0.03 eV.", "check_against_measurements": {"summary": "This method failed its comparison with measurements on such contacts. Against 47 published barriers of cleanly laid contacts on III–V crystals, nearly all pure metals and two on an antimony-covered face, it was 0.30 eV off (root mean square), and 0.19 eV too low on average. The difference between two contacts on one crystal was 0.22 eV off, which is worse than the 0.17 eV of predicting none, though the difference between two semiconductors under one metal did beat that. These compounds, the ordered alloys and interface energies are unchecked. So these values are this method's, and aren't known to be a real contact's.", "properties": {}}, "notes": ["arsenic's chemical potential is against its layers as r²SCAN relaxed them, which lie much further apart than in grey arsenic", "every interface is clean and at 0 K; the search lets the outer 3 to 4 Å of each crystal mix, which for a reactive metal can take up most or all of the contact, as that may be only 11 Å thick", "the search is short and can miss the lowest arrangement, and the barriers have no image lowering or band bending", "the k-mesh is shifted to leave out the zone's centre, so states at a band's very edge aren't sampled; a negative barrier means that the Fermi level lies in the band, and its size is rough", "VASP supplied the band edges' small steps from the k-mesh to the true extrema, and the spin–orbit shift", "the two mixed elements' chemical potentials differ as the energies of formation of InAs and GaAs do, or as nearly as the contact allows", "InGaAs₂ is an ordered crystal, which stands for the alloy with equal parts"], "caution": "Some of these results are doubtful; see the notes after them.", "electron_barrier_eV": -0.04, "hole_barrier_eV": 0.56, "hse06_band_gap_eV": 0.52, "interface_energy_J_per_m2": 0.61, "interface_energy_with_no_reservoir_J_per_m2": 1.03, "values_are": "means over the cells", "cells_without_a_result": 0, "barrier_standard_error_eV": 0.07, "barrier_standard_error_is": "from these cells' scatter", "chemical_potentials_against_the_elements_eV": {"In": -0.36, "Ga": -0.49, "As": -0.36, "Nb": -0.45, "Rh": -0.45}, "cells": [{"contact_face": "(001)", "contact_strains_percent": [3.1, 3.1], "area_angstrom2": 69.0, "formula": "As31Ga13In16Nb24Rh32", "electron_barrier_eV": -0.09, "hole_barrier_eV": 0.61, "interface_energy_J_per_m2": 0.47, "rough_electron_barriers_at_the_semiconductors_upper_and_lower_faces_from_the_field_in_its_middle_eV": [0.14, -0.32], "depth_of_the_deepest_atom_whose_bonding_differs_from_the_bulks_angstrom": 5.9, "k_mesh": [4, 4, 1], "largest_force_eV_per_angstrom": 0.073, "relaxation_settled": true, "thickest_mixed_layer_angstrom": 0.0, "contact_atoms": 56, "contact_atoms_over_3.6_angstrom_from_the_semiconductors": 32, "structure_from_the_learned_potential": {"lattice_angstrom": [[8.308, 0.0, 0.0], [0.0, 8.308, 0.0], [-1.947, 1.42, 34.578]], "species": ["Nb", "Nb", "Nb", "Nb", "Nb", "Nb", "Nb", "Nb", "Rh", "Rh", "Rh", "Rh", "Rh", "Rh", "Rh", "Rh", "As", "As", "As", "As", "In", "In", "In", "In", "As", "As", "As", "As", "Ga", "Ga", "Ga", "Ga", "As", "As", "As", "As", "In", "In", "In", "In", "As", "As", "As", "As", "Ga", "Ga", "Ga", "Ga", "As", "As", "As", "As", "In", "In", "In", "In", "As", "As", "As", "As", "Ga", "Ga", "Ga", "Ga", "As", "As", "As", "As", "In", "In", "In", "In", "Ga", "As", "As", "As", "Rh", "Rh", "Rh", "Rh", "Rh", "Rh", "Rh", "Rh", "Nb", "Nb", "Nb", "Nb", "Nb", "Nb", "Nb", "Nb", "Rh", "Rh", "Rh", "Rh", "Rh", "Rh", "Rh", "Rh", "Nb", "Nb", "Nb", "Nb", "Nb", "Nb", "Nb", "Nb", "Rh", "Rh", "Rh", "Rh", "Rh", "Rh", "Rh", "Rh"], "cartesian_positions_angstrom": [[2.039, 4.361, -15.237], [2.038, -0.186, -15.274], [6.198, 8.068, -15.245], [6.199, 4.354, -15.197], [4.054, 6.304, -15.125], [8.334, 6.302, -15.123], [3.984, 1.958, -15.14], [8.405, 1.957, -15.136], [4.104, 8.337, -13.297], [4.105, 4.089, -13.445], [8.286, 4.087, -13.44], [8.286, 8.339, -13.291], [2.046, 6.254, -13.145], [6.199, 6.237, -13.156], [2.042, 2.055, -13.338], [6.194, 2.053, -13.721], [2.037, 8.363, -11.935], [2.036, 4.11, -12.026], [6.188, 3.986, -12.083], [6.19, 8.475, -12.032], [2.085, 6.203, -10.251], [2.089, 2.123, -10.197], [6.244, 2.112, -10.158], [6.246, 6.209, -10.383], [4.152, 2.088, -8.628], [8.33, 2.088, -8.624], [-0.026, 6.23, -8.72], [4.199, 6.232, -8.728], [0.001, -0.025, -7.292], [8.308, 4.188, -7.282], [4.156, -0.024, -7.293], [4.159, 4.189, -7.285], [6.232, 8.303, -5.937], [6.232, 4.16, -5.93], [2.08, -0.011, -5.938], [2.082, 4.166, -5.935], [6.231, 6.231, -4.323], [6.231, 2.077, -4.323], [2.077, 6.231, -4.323], [2.077, 2.077, -4.323], [0.0, 6.231, -2.726], [8.308, 2.077, -2.726], [4.154, 6.231, -2.726], [4.154, 2.077, -2.726], [0.0, 0.0, -1.363], [8.308, 4.154, -1.363], [4.154, 0.0, -1.363], [4.154, 4.154, -1.363], [6.231, 8.308, 0.0], [6.231, 4.154, 0.0], [2.077, 0.0, 0.0], [2.077, 4.154, 0.0], [6.231, 6.231, 1.597], [6.231, 2.077, 1.597], [2.077, 6.231, 1.597], [2.077, 2.077, 1.597], [0.0, 6.231, 3.195], [8.308, 2.077, 3.195], [4.154, 6.231, 3.195], [4.154, 2.077, 3.195], [0.0, 0.0, 4.557], [8.308, 4.154, 4.557], [4.154, 0.0, 4.557], [4.154, 4.154, 4.557], [6.252, 8.025, 5.961], [6.142, 4.501, 6.028], [2.084, 0.032, 5.837], [2.098, 4.596, 5.949], [6.276, 2.114, 6.921], [2.152, 2.32, 7.075], [2.216, 7.235, 8.161], [4.425, 5.124, 8.42], [6.302, 7.464, 8.45], [8.336, 5.368, 8.733], [8.369, 1.569, 8.711], [4.244, 1.646, 8.789], [8.376, 7.657, 9.851], [8.386, 3.477, 10.251], [4.261, 3.437, 10.508], [4.274, 7.641, 9.916], [2.149, 5.505, 10.271], [6.37, 5.552, 10.323], [2.144, 1.416, 10.016], [6.33, 1.403, 10.05], [2.068, 3.324, 11.955], [2.125, 7.747, 11.939], [6.424, 3.342, 11.977], [6.375, 7.76, 11.963], [0.133, 5.817, 12.019], [4.22, 5.77, 11.966], [4.232, 1.16, 12.008], [0.101, 1.21, 12.047], [4.247, 7.631, 13.933], [2.19, 5.541, 13.717], [4.247, 3.487, 13.572], [2.175, 1.375, 13.954], [8.41, 7.636, 14.077], [6.313, 5.541, 13.682], [8.408, 3.495, 13.734], [6.326, 1.381, 13.943], [2.251, 7.485, 15.692], [8.397, 5.373, 15.676], [2.229, 3.584, 15.687], [8.4, 1.584, 15.69], [6.245, 7.481, 15.682], [4.252, 5.384, 15.685], [6.269, 3.583, 15.678], [4.254, 1.63, 15.694], [4.251, 7.636, 17.446], [2.185, 5.552, 17.649], [4.252, 3.489, 17.801], [2.175, 1.382, 17.442], [8.403, 7.633, 17.301], [6.316, 5.551, 17.646], [8.404, 3.494, 17.613], [6.326, 1.381, 17.446]]}, "structure_relaxed_in_r2scan": {"lattice_angstrom": [[8.308, 0.0, 0.0], [0.0, 8.308, 0.0], [-1.971, 1.412, 34.627]], "species": ["Nb", "Nb", "Nb", "Nb", "Nb", "Nb", "Nb", "Nb", "Rh", "Rh", "Rh", "Rh", "Rh", "Rh", "Rh", "Rh", "As", "As", "As", "As", "In", "In", "In", "In", "As", "As", "As", "As", "Ga", "Ga", "Ga", "Ga", "As", "As", "As", "As", "In", "In", "In", "In", "As", "As", "As", "As", "Ga", "Ga", "Ga", "Ga", "As", "As", "As", "As", "In", "In", "In", "In", "As", "As", "As", "As", "Ga", "Ga", "Ga", "Ga", "As", "As", "As", "As", "In", "In", "In", "In", "Ga", "As", "As", "As", "Rh", "Rh", "Rh", "Rh", "Rh", "Rh", "Rh", "Rh", "Nb", "Nb", "Nb", "Nb", "Nb", "Nb", "Nb", "Nb", "Rh", "Rh", "Rh", "Rh", "Rh", "Rh", "Rh", "Rh", "Nb", "Nb", "Nb", "Nb", "Nb", "Nb", "Nb", "Nb", "Rh", "Rh", "Rh", "Rh", "Rh", "Rh", "Rh", "Rh"], "cartesian_positions_angstrom": [[2.057, 4.392, -15.226], [2.058, -0.193, -15.262], [6.211, 8.051, -15.233], [6.209, 4.409, -15.225], [4.096, 6.335, -15.143], [8.328, 6.334, -15.142], [4.046, 1.939, -15.21], [8.374, 1.939, -15.21], [4.128, 8.372, -13.311], [4.125, 4.077, -13.494], [8.295, 4.076, -13.497], [8.294, 8.371, -13.311], [2.06, 6.264, -13.223], [6.215, 6.232, -13.236], [2.057, 2.069, -13.469], [6.209, 2.074, -13.779], [2.055, 8.412, -11.952], [2.054, 4.076, -12.04], [6.21, 3.938, -12.069], [6.211, 8.539, -12.006], [2.078, 6.206, -10.334], [2.077, 2.137, -10.205], [6.232, 2.132, -10.122], [6.231, 6.211, -10.465], [4.133, 2.078, -8.597], [8.329, 2.077, -8.596], [-0.034, 6.227, -8.76], [4.187, 6.228, -8.759], [0.001, -0.044, -7.301], [8.309, 4.195, -7.298], [4.146, -0.043, -7.302], [4.146, 4.195, -7.298], [6.228, 8.298, -5.936], [6.228, 4.164, -5.933], [2.074, -0.017, -5.93], [2.074, 4.17, -5.927], [6.231, 6.231, -4.323], [6.231, 2.077, -4.323], [2.077, 6.231, -4.323], [2.077, 2.077, -4.323], [0.0, 6.231, -2.726], [8.308, 2.077, -2.726], [4.154, 6.231, -2.726], [4.154, 2.077, -2.726], [0.0, 0.0, -1.363], [8.308, 4.154, -1.363], [4.154, 0.0, -1.363], [4.154, 4.154, -1.363], [6.231, 8.308, 0.0], [6.231, 4.154, 0.0], [2.077, 0.0, 0.0], [2.077, 4.154, 0.0], [6.231, 6.231, 1.597], [6.231, 2.077, 1.597], [2.077, 6.231, 1.597], [2.077, 2.077, 1.597], [0.0, 6.231, 3.195], [8.308, 2.077, 3.195], [4.154, 6.231, 3.195], [4.154, 2.077, 3.195], [0.0, 0.0, 4.557], [8.308, 4.154, 4.557], [4.154, 0.0, 4.557], [4.154, 4.154, 4.557], [6.255, 8.022, 5.978], [6.151, 4.498, 6.005], [2.082, -0.003, 5.854], [2.108, 4.579, 5.946], [6.266, 2.123, 6.969], [2.138, 2.301, 7.093], [2.172, 7.233, 8.222], [4.416, 5.166, 8.436], [6.318, 7.428, 8.496], [8.311, 5.307, 8.721], [8.363, 1.575, 8.733], [4.231, 1.606, 8.769], [8.363, 7.64, 9.904], [8.376, 3.471, 10.31], [4.249, 3.444, 10.436], [4.269, 7.648, 9.93], [2.121, 5.483, 10.293], [6.368, 5.523, 10.35], [2.138, 1.487, 10.053], [6.318, 1.453, 10.073], [2.117, 3.323, 11.995], [2.156, 7.753, 11.931], [6.355, 3.338, 12.018], [6.322, 7.77, 11.946], [0.13, 5.818, 12.033], [4.201, 5.802, 12.006], [4.225, 1.169, 11.988], [0.093, 1.182, 12.005], [4.242, 7.656, 14.026], [2.17, 5.572, 13.763], [4.233, 3.495, 13.652], [2.17, 1.383, 13.941], [8.395, 7.664, 14.038], [6.315, 5.565, 13.718], [8.399, 3.496, 13.688], [6.309, 1.387, 13.945], [2.175, 7.471, 15.713], [8.39, 5.355, 15.694], [2.168, 3.607, 15.709], [8.394, 1.639, 15.705], [6.308, 7.463, 15.706], [4.246, 5.334, 15.714], [6.311, 3.61, 15.702], [4.24, 1.678, 15.708], [4.242, 7.663, 17.386], [2.164, 5.573, 17.654], [4.242, 3.494, 17.765], [2.17, 1.382, 17.468], [8.395, 7.655, 17.385], [6.317, 5.575, 17.647], [8.392, 3.501, 17.684], [6.31, 1.383, 17.468]]}}, {"contact_face": "(111)", "contact_strains_percent": [3.1, -4.4], "area_angstrom2": 69.0, "formula": "As32Ga16In16Nb28Rh34", "electron_barrier_eV": -0.21, "hole_barrier_eV": 0.73, "interface_energy_J_per_m2": 0.6, "rough_electron_barriers_at_the_semiconductors_upper_and_lower_faces_from_the_field_in_its_middle_eV": [-0.1, -0.32], "depth_of_the_deepest_atom_whose_bonding_differs_from_the_bulks_angstrom": 4.1, "k_mesh": [4, 4, 1], "largest_force_eV_per_angstrom": 0.092, "relaxation_settled": true, "thickest_mixed_layer_angstrom": 1.0, "contact_atoms": 62, "contact_atoms_over_3.6_angstrom_from_the_semiconductors": 36, "structure_from_the_learned_potential": {"lattice_angstrom": [[8.308, 0.0, 0.0], [0.0, 8.308, 0.0], [-4.179, 0.812, 36.957]], "species": ["Nb", "Nb", "Nb", "Nb", "Rh", "Rh", "Rh", "Rh", "Nb", "Nb", "Nb", "Nb", "Rh", "Rh", "Rh", "Rh", "As", "As", "As", "As", "In", "In", "In", "In", "As", "As", "As", "As", "Ga", "Ga", "Ga", "Ga", "As", "As", "As", "As", "In", "In", "In", "In", "As", "As", "As", "As", "Ga", "Ga", "Ga", "Ga", "As", "As", "As", "As", "In", "In", "In", "In", "As", "As", "As", "As", "Ga", "Ga", "Ga", "Ga", "As", "As", "As", "As", "In", "In", "In", "In", "As", "As", "As", "As", "Rh", "Rh", "Ga", "Ga", "Ga", "Ga", "Rh", "Rh", "Rh", "Rh", "Nb", "Nb", "Nb", "Nb", "Rh", "Rh", "Rh", "Rh", "Nb", "Nb", "Nb", "Nb", "Rh", "Rh", "Rh", "Rh", "Nb", "Nb", "Nb", "Nb", "Rh", "Rh", "Rh", "Rh", "Nb", "Nb", "Nb", "Nb", "Rh", "Rh", "Rh", "Rh", "Nb", "Nb", "Nb", "Nb", "Rh", "Rh", "Rh", "Rh"], "cartesian_positions_angstrom": [[1.068, 1.996, -15.546], [3.13, 6.151, -15.554], [5.222, 1.996, -15.548], [7.283, 6.151, -15.552], [1.042, 7.714, -14.568], [5.195, 7.713, -14.568], [3.163, 3.558, -14.567], [7.316, 3.559, -14.566], [3.124, 1.08, -13.579], [5.227, 5.236, -13.584], [7.278, 1.079, -13.583], [1.075, 5.236, -13.588], [7.258, 6.806, -12.824], [3.104, 6.806, -12.824], [1.099, 2.669, -12.819], [5.253, 2.668, -12.82], [5.193, 0.072, -12.087], [1.038, 0.073, -12.087], [7.318, 4.213, -12.082], [3.163, 4.212, -12.081], [6.156, 2.173, -10.298], [2.002, 2.173, -10.298], [6.309, 6.327, -10.308], [2.155, 6.328, -10.308], [4.226, 6.231, -8.677], [0.072, 6.231, -8.678], [4.083, 2.075, -8.671], [8.237, 2.075, -8.671], [0.025, 0.0, -7.287], [8.288, 4.157, -7.288], [4.18, 0.0, -7.287], [4.134, 4.157, -7.288], [6.254, 8.308, -5.935], [6.215, 4.155, -5.936], [2.1, 0.0, -5.935], [2.061, 4.155, -5.936], [6.231, 6.231, -4.323], [6.231, 2.077, -4.323], [2.077, 6.231, -4.323], [2.077, 2.077, -4.323], [0.0, 6.231, -2.726], [8.308, 2.077, -2.726], [4.154, 6.231, -2.726], [4.154, 2.077, -2.726], [0.0, 0.0, -1.363], [8.308, 4.154, -1.363], [4.154, 0.0, -1.363], [4.154, 4.154, -1.363], [6.231, 8.308, 0.0], [6.231, 4.154, 0.0], [2.077, 0.0, 0.0], [2.077, 4.154, 0.0], [6.231, 6.231, 1.597], [6.231, 2.077, 1.597], [2.077, 6.231, 1.597], [2.077, 2.077, 1.597], [0.0, 6.231, 3.195], [8.308, 2.077, 3.195], [4.154, 6.231, 3.195], [4.154, 2.077, 3.195], [0.0, 0.0, 4.557], [8.308, 4.154, 4.557], [4.154, 0.0, 4.557], [4.154, 4.154, 4.557], [6.2, 8.298, 5.911], [6.225, 4.173, 5.976], [2.083, 0.015, 5.977], [2.108, 4.147, 5.911], [1.858, 2.104, 7.556], [6.448, 6.258, 7.563], [2.411, 6.229, 7.531], [5.9, 2.077, 7.526], [7.84, 1.209, 9.093], [0.467, 5.361, 9.096], [3.793, 2.372, 9.395], [4.51, 6.526, 9.402], [0.951, 3.064, 10.035], [7.368, 7.221, 10.034], [5.174, 0.204, 10.809], [3.145, 4.355, 10.807], [1.133, 8.231, 10.953], [7.182, 4.069, 10.953], [1.036, 5.579, 11.54], [7.282, 1.427, 11.537], [5.279, 5.602, 11.61], [3.043, 1.451, 11.611], [3.108, 7.134, 12.438], [5.209, 2.981, 12.448], [7.313, 7.205, 12.63], [1.005, 3.05, 12.631], [5.182, 0.443, 13.342], [3.135, 4.596, 13.34], [1.052, 0.515, 13.452], [7.268, 4.669, 13.453], [1.094, 6.234, 14.362], [7.223, 2.08, 14.366], [5.151, 6.232, 14.382], [3.162, 2.076, 14.388], [1.046, 3.718, 15.209], [3.126, 7.867, 15.141], [5.189, 3.714, 15.142], [7.268, 7.871, 15.207], [5.196, 1.211, 16.103], [7.272, 5.375, 16.118], [1.036, 1.221, 16.119], [3.113, 5.366, 16.101], [3.121, 2.87, 17.014], [5.19, 7.023, 17.012], [7.267, 2.883, 17.01], [1.043, 7.035, 17.007], [7.261, 0.38, 17.927], [1.045, 4.534, 17.928], [3.122, 0.368, 17.912], [5.183, 4.523, 17.914], [5.192, 2.02, 18.801], [7.266, 6.172, 18.795], [1.041, 2.019, 18.797], [3.115, 6.174, 18.799], [1.035, 7.847, 19.68], [3.118, 3.695, 19.683], [5.185, 7.85, 19.68], [7.267, 3.692, 19.682], [7.268, 1.205, 20.69], [1.038, 5.358, 20.689], [3.112, 1.205, 20.688], [5.193, 5.358, 20.688]]}, "structure_relaxed_in_r2scan": {"lattice_angstrom": [[8.308, 0.0, 0.0], [0.0, 8.308, 0.0], [-4.163, 0.719, 36.952]], "species": ["Nb", "Nb", "Nb", "Nb", "Rh", "Rh", "Rh", "Rh", "Nb", "Nb", "Nb", "Nb", "Rh", "Rh", "Rh", "Rh", "As", "As", "As", "As", "In", "In", "In", "In", "As", "As", "As", "As", "Ga", "Ga", "Ga", "Ga", "As", "As", "As", "As", "In", "In", "In", "In", "As", "As", "As", "As", "Ga", "Ga", "Ga", "Ga", "As", "As", "As", "As", "In", "In", "In", "In", "As", "As", "As", "As", "Ga", "Ga", "Ga", "Ga", "As", "As", "As", "As", "In", "In", "In", "In", "As", "As", "As", "As", "Rh", "Rh", "Ga", "Ga", "Ga", "Ga", "Rh", "Rh", "Rh", "Rh", "Nb", "Nb", "Nb", "Nb", "Rh", "Rh", "Rh", "Rh", "Nb", "Nb", "Nb", "Nb", "Rh", "Rh", "Rh", "Rh", "Nb", "Nb", "Nb", "Nb", "Rh", "Rh", "Rh", "Rh", "Nb", "Nb", "Nb", "Nb", "Rh", "Rh", "Rh", "Rh", "Nb", "Nb", "Nb", "Nb", "Rh", "Rh", "Rh", "Rh"], "cartesian_positions_angstrom": [[0.998, 1.985, -15.48], [3.067, 6.135, -15.483], [5.27, 1.982, -15.479], [7.336, 6.139, -15.483], [1.021, 7.775, -14.494], [5.175, 7.732, -14.553], [3.161, 3.577, -14.553], [7.315, 3.623, -14.494], [3.153, 1.092, -13.614], [5.179, 5.248, -13.614], [7.238, 1.078, -13.659], [1.101, 5.232, -13.66], [7.208, 6.819, -12.783], [3.074, 6.898, -12.75], [1.129, 2.672, -12.78], [5.261, 2.75, -12.75], [5.166, 0.087, -12.044], [0.938, 0.087, -12.04], [7.397, 4.236, -12.039], [3.169, 4.234, -12.039], [6.199, 2.175, -10.311], [2.059, 2.18, -10.315], [6.254, 6.333, -10.323], [2.115, 6.326, -10.317], [4.189, 6.218, -8.678], [0.031, 6.222, -8.691], [4.123, 2.062, -8.675], [8.28, 2.066, -8.688], [0.023, -0.012, -7.302], [8.289, 4.143, -7.302], [4.176, -0.013, -7.294], [4.136, 4.141, -7.295], [6.251, 8.307, -5.931], [6.215, 4.154, -5.931], [2.095, -0.002, -5.93], [2.059, 4.154, -5.932], [6.231, 6.231, -4.323], [6.231, 2.077, -4.323], [2.077, 6.231, -4.323], [2.077, 2.077, -4.323], [0.0, 6.231, -2.726], [8.308, 2.077, -2.726], [4.154, 6.231, -2.726], [4.154, 2.077, -2.726], [0.0, 0.0, -1.363], [8.308, 4.154, -1.363], [4.154, 0.0, -1.363], [4.154, 4.154, -1.363], [6.231, 8.308, 0.0], [6.231, 4.154, 0.0], [2.077, 0.0, 0.0], [2.077, 4.154, 0.0], [6.231, 6.231, 1.597], [6.231, 2.077, 1.597], [2.077, 6.231, 1.597], [2.077, 2.077, 1.597], [0.0, 6.231, 3.195], [8.308, 2.077, 3.195], [4.154, 6.231, 3.195], [4.154, 2.077, 3.195], [0.0, 0.0, 4.557], [8.308, 4.154, 4.557], [4.154, 0.0, 4.557], [4.154, 4.154, 4.557], [6.191, 8.245, 5.907], [6.228, 4.265, 5.959], [2.081, 0.112, 5.959], [2.119, 4.091, 5.908], [2.076, 2.13, 7.738], [6.243, 6.284, 7.736], [2.301, 6.256, 7.376], [6.013, 2.101, 7.376], [7.909, 1.339, 9.005], [0.407, 5.492, 9.005], [4.21, 2.202, 9.387], [4.109, 6.357, 9.383], [0.786, 3.253, 9.976], [7.533, 7.409, 9.975], [5.153, 0.202, 10.708], [3.163, 4.36, 10.71], [1.164, 8.703, 10.939], [7.153, 4.547, 10.938], [1.094, 5.707, 11.495], [7.221, 1.553, 11.494], [5.296, 6.005, 11.731], [3.019, 1.854, 11.731], [2.913, 7.346, 12.426], [5.403, 3.192, 12.425], [7.438, 7.391, 12.514], [0.876, 3.237, 12.515], [5.177, 0.441, 13.277], [3.139, 4.594, 13.279], [1.108, 0.79, 13.588], [7.207, 4.944, 13.588], [1.244, 6.324, 14.291], [7.073, 2.169, 14.292], [4.936, 6.31, 14.359], [3.379, 2.155, 14.36], [1.059, 3.581, 15.133], [3.114, 8.024, 15.302], [5.202, 3.87, 15.302], [7.258, 7.735, 15.133], [5.358, 1.158, 16.14], [7.5, 5.33, 16.183], [0.817, 1.174, 16.185], [2.96, 5.312, 16.138], [3.094, 2.659, 16.957], [5.223, 6.812, 16.956], [7.25, 2.882, 17.085], [1.067, 7.034, 17.083], [7.162, 0.239, 17.951], [1.158, 4.393, 17.952], [3.254, 0.235, 17.992], [5.062, 4.39, 17.991], [5.203, 1.931, 18.848], [7.276, 5.978, 18.803], [1.042, 1.827, 18.806], [3.114, 6.085, 18.849], [0.973, 7.682, 19.775], [3.054, 3.528, 19.738], [5.265, 7.683, 19.735], [7.344, 3.526, 19.778], [7.265, 1.096, 20.72], [1.053, 5.25, 20.72], [3.124, 1.023, 20.661], [5.193, 5.178, 20.661]]}}, {"contact_face": "(001)", "contact_strains_percent": [3.1, 3.1], "area_angstrom2": 86.3, "formula": "As38Ga17In21Nb30Rh40", "electron_barrier_eV": 0.12, "hole_barrier_eV": 0.4, "interface_energy_J_per_m2": 0.54, "rough_electron_barriers_at_the_semiconductors_upper_and_lower_faces_from_the_field_in_its_middle_eV": [0.02, 0.22], "depth_of_the_deepest_atom_whose_bonding_differs_from_the_bulks_angstrom": 4.4, "k_mesh": [4, 4, 1], "largest_force_eV_per_angstrom": 0.081, "relaxation_settled": true, "thickest_mixed_layer_angstrom": 0.0, "contact_atoms": 70, "contact_atoms_over_3.6_angstrom_from_the_semiconductors": 40, "structure_from_the_learned_potential": {"lattice_angstrom": [[4.154, 8.308, 0.0], [-8.308, 4.154, 0.0], [-0.982, -2.89, 34.598]], "species": ["Nb", "Nb", "Nb", "Nb", "Nb", "Nb", "Nb", "Nb", "Nb", "Nb", "Rh", "Rh", "Rh", "Rh", "Rh", "Rh", "Rh", "Rh", "Rh", "Rh", "As", "As", "As", "In", "In", "In", "In", "In", "As", "As", "As", "As", "As", "In", "Ga", "Ga", "Ga", "Ga", "Ga", "As", "As", "As", "As", "As", "In", "In", "In", "In", "In", "As", "As", "As", "As", "As", "Ga", "Ga", "Ga", "Ga", "Ga", "As", "As", "As", "As", "As", "In", "In", "In", "In", "In", "As", "As", "As", "As", "As", "Ga", "Ga", "Ga", "Ga", "Ga", "As", "As", "As", "As", "As", "In", "In", "In", "In", "In", "As", "As", "As", "As", "As", "Ga", "Ga", "Rh", "Rh", "Rh", "Rh", "Rh", "Rh", "Rh", "Rh", "Rh", "Rh", "Nb", "Nb", "Nb", "Nb", "Nb", "Nb", "Nb", "Nb", "Nb", "Nb", "Rh", "Rh", "Rh", "Rh", "Rh", "Rh", "Rh", "Rh", "Rh", "Rh", "Nb", "Nb", "Nb", "Nb", "Nb", "Nb", "Nb", "Nb", "Nb", "Nb", "Rh", "Rh", "Rh", "Rh", "Rh", "Rh", "Rh", "Rh", "Rh", "Rh"], "cartesian_positions_angstrom": [[0.982, 8.51, -14.604], [0.606, 5.442, -14.581], [-1.929, 8.936, -14.647], [-4.088, 12.187, -14.632], [-2.698, 3.369, -14.64], [-2.296, 6.132, -14.686], [-5.466, 3.584, -14.629], [-4.682, 9.095, -14.602], [-7.888, 6.884, -14.564], [-5.044, 6.343, -14.651], [-0.534, 7.276, -12.892], [2.423, 6.82, -13.056], [-1.415, 1.432, -13.137], [-1.038, 4.354, -12.773], [-0.143, 10.199, -12.805], [-3.38, 7.668, -12.674], [-6.337, 7.993, -12.702], [-3.844, 4.798, -12.693], [-6.81, 5.15, -12.692], [-2.98, 10.63, -12.669], [-4.564, 12.399, -11.509], [-1.629, 8.8, -11.384], [-5.463, 3.647, -11.37], [0.734, 5.667, -11.114], [-4.71, 9.315, -10.981], [-2.218, 2.657, -10.846], [-2.345, 5.906, -10.629], [-6.358, 6.54, -10.372], [-3.686, 2.132, -8.539], [-0.217, 6.207, -8.738], [-4.44, 10.34, -8.532], [-0.193, 2.184, -8.84], [-4.234, 6.234, -8.739], [-1.983, 10.425, -9.184], [-4.097, 4.232, -7.247], [-4.168, 8.225, -7.233], [-0.054, 0.176, -7.359], [-0.033, 4.156, -7.356], [0.092, 8.261, -7.328], [-6.251, 4.158, -5.975], [2.034, 4.138, -5.925], [2.106, 8.296, -5.905], [-2.043, 4.18, -5.885], [-2.031, 8.307, -5.947], [-2.077, 10.385, -4.323], [-6.231, 6.231, -4.323], [2.077, 6.231, -4.323], [-2.077, 2.077, -4.323], [-2.077, 6.231, -4.323], [-4.154, 2.077, -2.726], [-4.154, 6.231, -2.726], [-4.154, 10.385, -2.726], [0.0, 2.077, -2.726], [0.0, 6.231, -2.726], [-4.154, 4.154, -1.363], [-4.154, 8.308, -1.363], [0.0, 0.0, -1.363], [0.0, 4.154, -1.363], [0.0, 8.308, -1.363], [-6.231, 4.154, 0.0], [2.077, 4.154, 0.0], [2.077, 8.308, 0.0], [-2.077, 4.154, 0.0], [-2.077, 8.308, 0.0], [-2.077, 10.385, 1.597], [-6.231, 6.231, 1.597], [2.077, 6.231, 1.597], [-2.077, 2.077, 1.597], [-2.077, 6.231, 1.597], [-4.154, 2.077, 3.195], [-4.154, 6.231, 3.195], [-4.154, 10.385, 3.195], [0.0, 2.077, 3.195], [0.0, 6.231, 3.195], [-4.154, 4.154, 4.557], [-4.154, 8.308, 4.557], [0.0, 0.0, 4.557], [0.0, 4.154, 4.557], [0.0, 8.308, 4.557], [-6.234, 3.972, 6.041], [2.058, 4.094, 5.9], [2.072, 8.261, 5.865], [-2.063, 4.178, 5.884], [-2.067, 8.453, 5.996], [1.87, 6.198, 7.43], [-1.939, 2.045, 7.394], [-1.862, 6.297, 7.441], [-6.246, 6.123, 7.51], [-2.163, 10.32, 8.049], [-4.075, 6.609, 8.991], [3.806, 8.087, 9.128], [0.29, 8.496, 9.183], [0.058, 2.925, 9.232], [-3.411, 3.411, 9.287], [-0.035, 5.574, 9.315], [-5.014, 8.999, 9.476], [-1.933, 1.488, 10.186], [1.946, 6.877, 10.23], [-0.718, 10.245, 10.524], [-3.459, 10.608, 10.588], [-7.33, 5.315, 10.655], [-1.619, 4.298, 10.773], [-1.141, 7.325, 10.81], [-4.478, 4.904, 10.801], [1.386, 4.015, 11.091], [-3.932, 7.636, 11.242], [0.709, 8.62, 12.409], [3.492, 8.177, 12.403], [-3.362, 2.999, 12.585], [-0.511, 2.597, 12.511], [0.125, 5.81, 12.498], [-5.146, 9.62, 12.509], [-6.096, 3.515, 12.629], [-2.105, 9.049, 12.668], [-2.802, 5.809, 12.692], [-5.78, 6.296, 12.702], [-1.065, 7.277, 14.371], [-1.483, 4.356, 14.368], [-1.948, 1.432, 14.472], [1.804, 6.894, 14.323], [-4.015, 7.73, 14.209], [-4.462, 4.772, 14.662], [-0.666, 10.183, 14.674], [1.355, 4.008, 14.156], [-7.408, 5.204, 14.473], [-3.614, 10.626, 14.427], [-2.665, 6.097, 16.24], [-2.992, 3.125, 16.28], [0.582, 8.323, 16.323], [0.223, 5.559, 16.299], [-5.725, 6.688, 16.217], [-6.255, 3.56, 16.269], [-2.497, 8.826, 16.232], [-0.171, 2.801, 16.269], [3.333, 8.049, 16.316], [-5.362, 9.391, 16.266], [-1.114, 7.281, 18.171], [-1.509, 4.384, 18.161], [-1.932, 1.47, 18.124], [1.786, 6.872, 18.392], [-4.037, 7.675, 18.123], [-4.463, 4.799, 17.878], [-0.696, 10.196, 17.872], [1.385, 3.944, 18.374], [-7.346, 5.207, 18.083], [-3.605, 10.594, 18.103]]}, "structure_relaxed_in_r2scan": {"lattice_angstrom": [[4.154, 8.308, 0.0], [-8.308, 4.154, 0.0], [-1.004, -2.915, 34.547]], "species": ["Nb", "Nb", "Nb", "Nb", "Nb", "Nb", "Nb", "Nb", "Nb", "Nb", "Rh", "Rh", "Rh", "Rh", "Rh", "Rh", "Rh", "Rh", "Rh", "Rh", "As", "As", "As", "In", "In", "In", "In", "In", "As", "As", "As", "As", "As", "In", "Ga", "Ga", "Ga", "Ga", "Ga", "As", "As", "As", "As", "As", "In", "In", "In", "In", "In", "As", "As", "As", "As", "As", "Ga", "Ga", "Ga", "Ga", "Ga", "As", "As", "As", "As", "As", "In", "In", "In", "In", "In", "As", "As", "As", "As", "As", "Ga", "Ga", "Ga", "Ga", "Ga", "As", "As", "As", "As", "As", "In", "In", "In", "In", "In", "As", "As", "As", "As", "As", "Ga", "Ga", "Rh", "Rh", "Rh", "Rh", "Rh", "Rh", "Rh", "Rh", "Rh", "Rh", "Nb", "Nb", "Nb", "Nb", "Nb", "Nb", "Nb", "Nb", "Nb", "Nb", "Rh", "Rh", "Rh", "Rh", "Rh", "Rh", "Rh", "Rh", "Rh", "Rh", "Nb", "Nb", "Nb", "Nb", "Nb", "Nb", "Nb", "Nb", "Nb", "Nb", "Rh", "Rh", "Rh", "Rh", "Rh", "Rh", "Rh", "Rh", "Rh", "Rh"], "cartesian_positions_angstrom": [[1.106, 8.503, -14.656], [0.715, 5.339, -14.564], [-1.993, 8.945, -14.643], [-4.048, 12.275, -14.642], [-2.672, 3.411, -14.64], [-2.324, 6.094, -14.725], [-5.509, 3.684, -14.646], [-4.715, 9.182, -14.613], [-7.89, 6.886, -14.621], [-5.088, 6.445, -14.685], [-0.522, 7.273, -13.063], [2.416, 6.866, -13.004], [-1.427, 1.473, -13.105], [-1.042, 4.379, -12.779], [-0.158, 10.202, -12.943], [-3.365, 7.675, -12.732], [-6.34, 8.015, -12.701], [-3.845, 4.872, -12.793], [-6.776, 5.19, -12.712], [-2.947, 10.647, -12.636], [-4.515, 12.421, -11.52], [-1.547, 8.746, -11.453], [-5.378, 3.684, -11.419], [0.71, 5.789, -11.141], [-4.71, 9.297, -11.008], [-2.186, 2.626, -10.819], [-2.412, 5.885, -10.628], [-6.397, 6.554, -10.357], [-3.727, 2.129, -8.553], [-0.251, 6.215, -8.742], [-4.425, 10.328, -8.536], [-0.206, 2.166, -8.778], [-4.27, 6.239, -8.702], [-1.997, 10.396, -9.33], [-4.111, 4.225, -7.246], [-4.154, 8.235, -7.222], [-0.044, 0.149, -7.336], [-0.032, 4.165, -7.349], [0.082, 8.261, -7.334], [-6.251, 4.154, -5.956], [2.037, 4.142, -5.918], [2.099, 8.294, -5.904], [-2.051, 4.179, -5.885], [-2.025, 8.309, -5.937], [-2.077, 10.385, -4.323], [-6.231, 6.231, -4.323], [2.077, 6.231, -4.323], [-2.077, 2.077, -4.323], [-2.077, 6.231, -4.323], [-4.154, 2.077, -2.726], [-4.154, 6.231, -2.726], [-4.154, 10.385, -2.726], [0.0, 2.077, -2.726], [0.0, 6.231, -2.726], [-4.154, 4.154, -1.363], [-4.154, 8.308, -1.363], [0.0, 0.0, -1.363], [0.0, 4.154, -1.363], [0.0, 8.308, -1.363], [-6.231, 4.154, 0.0], [2.077, 4.154, 0.0], [2.077, 8.308, 0.0], [-2.077, 4.154, 0.0], [-2.077, 8.308, 0.0], [-2.077, 10.385, 1.597], [-6.231, 6.231, 1.597], [2.077, 6.231, 1.597], [-2.077, 2.077, 1.597], [-2.077, 6.231, 1.597], [-4.154, 2.077, 3.195], [-4.154, 6.231, 3.195], [-4.154, 10.385, 3.195], [0.0, 2.077, 3.195], [0.0, 6.231, 3.195], [-4.154, 4.154, 4.557], [-4.154, 8.308, 4.557], [0.0, 0.0, 4.557], [0.0, 4.154, 4.557], [0.0, 8.308, 4.557], [-6.242, 3.968, 6.023], [2.059, 4.065, 5.904], [2.074, 8.274, 5.855], [-2.069, 4.192, 5.893], [-2.054, 8.464, 5.984], [1.784, 6.206, 7.406], [-1.914, 2.047, 7.407], [-1.815, 6.322, 7.463], [-6.261, 6.092, 7.546], [-2.145, 10.336, 8.054], [-4.073, 6.67, 8.95], [3.826, 8.1, 9.123], [0.296, 8.452, 9.223], [0.041, 2.938, 9.23], [-3.406, 3.406, 9.29], [-0.006, 5.614, 9.34], [-5.06, 9.001, 9.441], [-1.956, 1.504, 10.247], [2.016, 6.886, 10.259], [-0.722, 10.22, 10.523], [-3.453, 10.587, 10.563], [-7.297, 5.343, 10.617], [-1.587, 4.29, 10.746], [-1.235, 7.296, 10.774], [-4.466, 4.948, 10.777], [1.372, 4.038, 11.09], [-3.965, 7.644, 11.213], [0.661, 8.621, 12.365], [3.506, 8.166, 12.398], [-3.366, 3.009, 12.521], [-0.454, 2.542, 12.456], [0.086, 5.822, 12.461], [-5.152, 9.65, 12.467], [-6.113, 3.539, 12.608], [-2.151, 9.131, 12.61], [-2.866, 5.864, 12.678], [-5.798, 6.252, 12.682], [-1.1, 7.317, 14.295], [-1.481, 4.344, 14.235], [-1.962, 1.45, 14.396], [1.771, 6.904, 14.266], [-4.043, 7.761, 14.195], [-4.469, 4.78, 14.622], [-0.666, 10.194, 14.612], [1.356, 4.013, 14.142], [-7.424, 5.2, 14.553], [-3.624, 10.621, 14.485], [-2.63, 6.06, 16.224], [-2.958, 3.174, 16.226], [0.525, 8.337, 16.26], [0.145, 5.62, 16.226], [-5.71, 6.72, 16.171], [-6.179, 3.536, 16.225], [-2.436, 8.72, 16.198], [-0.235, 2.895, 16.206], [3.216, 8.038, 16.246], [-5.43, 9.369, 16.208], [-1.151, 7.278, 18.211], [-1.52, 4.357, 18.194], [-1.942, 1.473, 18.042], [1.766, 6.878, 18.276], [-4.05, 7.683, 18.08], [-4.474, 4.81, 17.84], [-0.711, 10.196, 17.819], [1.385, 3.942, 18.221], [-7.373, 5.221, 17.874], [-3.617, 10.582, 17.931]]}}, {"contact_face": "(100)", "contact_strains_percent": [3.1, 1.7], "area_angstrom2": 69.0, "formula": "As32Ga16In15Nb22Rh30", "electron_barrier_eV": 0.01, "hole_barrier_eV": 0.51, "interface_energy_J_per_m2": 0.82, "rough_electron_barriers_at_the_semiconductors_upper_and_lower_faces_from_the_field_in_its_middle_eV": [-0.05, 0.06], "depth_of_the_deepest_atom_whose_bonding_differs_from_the_bulks_angstrom": 4.3, "k_mesh": [4, 2, 1], "largest_force_eV_per_angstrom": 0.092, "relaxation_settled": true, "thickest_mixed_layer_angstrom": 2.3, "contact_atoms": 52, "contact_atoms_over_3.6_angstrom_from_the_semiconductors": 22, "structure_from_the_learned_potential": {"lattice_angstrom": [[4.154, 4.154, 0.0], [-8.308, 8.308, 0.0], [4.797, -1.092, 34.201]], "species": ["Rh", "Rh", "Rh", "Rh", "Rh", "Rh", "As", "Nb", "Nb", "Nb", "Nb", "In", "As", "Rh", "Rh", "Rh", "Rh", "Rh", "In", "As", "As", "Ga", "Ga", "Ga", "Ga", "As", "As", "As", "As", "In", "In", "In", "In", "As", "As", "As", "As", "Ga", "Ga", "Ga", "Ga", "As", "As", "As", "As", "In", "In", "In", "In", "As", "As", "As", "As", "Ga", "Ga", "Ga", "Ga", "As", "As", "As", "As", "In", "In", "In", "In", "As", "As", "As", "As", "Ga", "Ga", "Rh", "Ga", "In", "As", "Ga", "As", "As", "As", "Rh", "Rh", "Rh", "Rh", "Rh", "Rh", "Nb", "Nb", "Nb", "Nb", "Nb", "Nb", "Rh", "Rh", "Rh", "Rh", "Rh", "Rh", "Nb", "Nb", "Nb", "Nb", "Nb", "Nb", "Rh", "Rh", "Rh", "Rh", "Rh", "Rh", "Nb", "Nb", "Nb", "Nb", "Nb", "Nb"], "cartesian_positions_angstrom": [[-5.774, 6.727, -12.406], [-0.356, 1.144, -12.428], [1.818, 3.211, -12.4], [-2.98, 3.97, -12.411], [-3.683, 8.632, -12.431], [-0.894, 6.001, -12.326], [-4.013, 10.856, -11.461], [-6.589, 9.231, -10.986], [1.604, 5.872, -11.04], [-3.25, 6.306, -10.994], [-0.394, 3.811, -10.887], [-1.257, 8.411, -10.816], [-5.576, 6.973, -9.868], [3.048, 3.817, -9.929], [-2.887, 3.954, -9.583], [-4.334, 9.128, -9.656], [-0.888, 6.103, -9.362], [-0.333, 2.096, -9.115], [1.39, 5.255, -8.158], [-6.228, 10.406, -8.543], [-3.18, 6.209, -8.435], [-0.22, 7.883, -7.499], [-4.161, 8.334, -7.292], [0.098, 0.016, -7.587], [-1.095, 4.035, -7.8], [-2.103, 8.349, -5.953], [-6.234, 8.254, -5.99], [2.332, 4.204, -5.923], [-2.448, 4.118, -5.82], [-2.077, 6.231, -4.323], [-6.231, 6.231, -4.323], [2.077, 2.077, -4.323], [2.077, 6.231, -4.323], [0.0, 6.231, -2.726], [-4.154, 6.231, -2.726], [-4.154, 10.385, -2.726], [0.0, 2.077, -2.726], [0.0, 8.308, -1.363], [-4.154, 8.308, -1.363], [0.0, 0.0, -1.363], [0.0, 4.154, -1.363], [-2.077, 8.308, 0.0], [-6.231, 8.308, 0.0], [2.077, 4.154, 0.0], [-2.077, 4.154, 0.0], [-2.077, 6.231, 1.597], [-6.231, 6.231, 1.597], [2.077, 2.077, 1.597], [2.077, 6.231, 1.597], [0.0, 6.231, 3.195], [-4.154, 6.231, 3.195], [-4.154, 10.385, 3.195], [0.0, 2.077, 3.195], [0.0, 8.308, 4.557], [-4.154, 8.308, 4.557], [0.0, 0.0, 4.557], [0.0, 4.154, 4.557], [-2.091, 8.29, 6.009], [-6.214, 8.216, 5.876], [2.086, 4.173, 5.944], [-2.096, 4.235, 5.907], [-6.203, 10.287, 7.397], [-1.974, 2.19, 7.473], [-6.282, 6.236, 7.595], [-2.138, 6.209, 7.648], [0.086, 5.965, 9.031], [0.088, 1.921, 9.027], [-4.245, 10.624, 9.189], [-4.26, 6.286, 9.274], [1.208, 3.912, 9.971], [-4.341, 8.444, 10.432], [3.584, 4.324, 10.613], [-0.012, 6.596, 11.329], [-4.512, 5.259, 11.77], [-6.492, 8.6, 11.872], [-4.26, 10.72, 12.035], [-1.503, 1.908, 12.18], [-2.467, 7.268, 12.223], [0.221, 3.748, 12.303], [-4.248, 8.594, 13.266], [1.94, 2.323, 13.4], [-6.284, 6.571, 13.39], [-3.147, 3.433, 13.327], [-1.101, 5.49, 13.329], [-0.15, 0.343, 13.488], [-3.576, 5.978, 14.534], [-1.482, 8.057, 14.553], [1.361, 5.074, 14.61], [-0.711, 2.99, 14.708], [-4.227, 10.646, 15.043], [-6.297, 8.587, 15.036], [-3.159, 3.465, 16.054], [-3.782, 8.247, 16.142], [-1.094, 5.568, 16.052], [1.664, 2.779, 16.205], [-5.889, 6.169, 16.192], [-0.415, 0.673, 16.241], [-0.74, 3.151, 17.532], [-6.242, 8.655, 17.701], [-3.453, 5.845, 17.424], [1.327, 5.237, 17.475], [-4.17, 10.736, 17.742], [-1.373, 7.923, 17.542], [-1.034, 5.538, 18.943], [1.681, 2.827, 18.99], [-3.756, 8.293, 18.964], [-3.104, 3.48, 18.94], [-0.389, 0.759, 19.026], [-5.839, 6.201, 18.989], [-0.687, 3.151, 20.351], [-6.27, 8.683, 20.319], [-3.422, 5.963, 20.218], [1.374, 5.22, 20.296], [-4.162, 10.748, 20.433], [-1.301, 7.973, 20.384]]}, "structure_relaxed_in_r2scan": {"lattice_angstrom": [[4.154, 4.154, 0.0], [-8.308, 8.308, 0.0], [4.734, -1.085, 34.164]], "species": ["Rh", "Rh", "Rh", "Rh", "Rh", "Rh", "As", "Nb", "Nb", "Nb", "Nb", "In", "As", "Rh", "Rh", "Rh", "Rh", "Rh", "In", "As", "As", "Ga", "Ga", "Ga", "Ga", "As", "As", "As", "As", "In", "In", "In", "In", "As", "As", "As", "As", "Ga", "Ga", "Ga", "Ga", "As", "As", "As", "As", "In", "In", "In", "In", "As", "As", "As", "As", "Ga", "Ga", "Ga", "Ga", "As", "As", "As", "As", "In", "In", "In", "In", "As", "As", "As", "As", "Ga", "Ga", "Rh", "Ga", "In", "As", "Ga", "As", "As", "As", "Rh", "Rh", "Rh", "Rh", "Rh", "Rh", "Nb", "Nb", "Nb", "Nb", "Nb", "Nb", "Rh", "Rh", "Rh", "Rh", "Rh", "Rh", "Nb", "Nb", "Nb", "Nb", "Nb", "Nb", "Rh", "Rh", "Rh", "Rh", "Rh", "Rh", "Nb", "Nb", "Nb", "Nb", "Nb", "Nb"], "cartesian_positions_angstrom": [[-5.7, 6.729, -12.269], [-0.318, 1.036, -12.436], [1.868, 3.194, -12.382], [-2.974, 3.983, -12.415], [-3.628, 8.622, -12.375], [-0.843, 5.995, -12.368], [-3.912, 10.912, -11.419], [-6.602, 9.343, -10.962], [1.632, 5.872, -11.115], [-3.187, 6.273, -11.104], [-0.4, 3.823, -10.903], [-1.19, 8.372, -10.87], [-5.423, 6.991, -9.738], [3.056, 3.794, -9.882], [-2.9, 3.909, -9.56], [-4.434, 9.236, -9.604], [-0.979, 6.102, -9.38], [-0.342, 2.074, -9.148], [1.366, 5.349, -8.234], [-6.306, 10.507, -8.46], [-3.272, 6.129, -8.443], [-0.221, 7.88, -7.501], [-4.204, 8.351, -7.284], [0.046, 0.089, -7.532], [-1.048, 4.041, -7.832], [-2.11, 8.348, -5.98], [-6.266, 8.264, -5.976], [2.253, 4.199, -5.942], [-2.413, 4.125, -5.838], [-2.077, 6.231, -4.323], [-6.231, 6.231, -4.323], [2.077, 2.077, -4.323], [2.077, 6.231, -4.323], [0.0, 6.231, -2.726], [-4.154, 6.231, -2.726], [-4.154, 10.385, -2.726], [0.0, 2.077, -2.726], [0.0, 8.308, -1.363], [-4.154, 8.308, -1.363], [0.0, 0.0, -1.363], [0.0, 4.154, -1.363], [-2.077, 8.308, 0.0], [-6.231, 8.308, 0.0], [2.077, 4.154, 0.0], [-2.077, 4.154, 0.0], [-2.077, 6.231, 1.597], [-6.231, 6.231, 1.597], [2.077, 2.077, 1.597], [2.077, 6.231, 1.597], [0.0, 6.231, 3.195], [-4.154, 6.231, 3.195], [-4.154, 10.385, 3.195], [0.0, 2.077, 3.195], [0.0, 8.308, 4.557], [-4.154, 8.308, 4.557], [0.0, 0.0, 4.557], [0.0, 4.154, 4.557], [-2.095, 8.302, 6.001], [-6.214, 8.199, 5.869], [2.072, 4.173, 5.935], [-2.097, 4.244, 5.9], [-6.244, 10.271, 7.388], [-2.029, 2.198, 7.469], [-6.309, 6.238, 7.629], [-2.139, 6.221, 7.654], [0.066, 5.976, 9.076], [0.028, 1.889, 9.002], [-4.303, 10.624, 9.187], [-4.254, 6.272, 9.272], [1.11, 3.892, 9.952], [-4.354, 8.436, 10.404], [3.48, 4.322, 10.6], [-0.047, 6.673, 11.392], [-4.501, 5.252, 11.781], [-6.422, 8.628, 11.886], [-4.125, 10.73, 11.983], [-1.48, 1.917, 12.179], [-2.469, 7.218, 12.208], [0.235, 3.745, 12.308], [-4.227, 8.644, 13.243], [2.041, 2.376, 13.34], [-6.237, 6.584, 13.392], [-3.08, 3.452, 13.35], [-1.071, 5.469, 13.362], [-0.093, 0.342, 13.457], [-3.56, 5.978, 14.524], [-1.47, 8.102, 14.51], [1.442, 5.082, 14.603], [-0.667, 2.988, 14.773], [-4.177, 10.67, 15.06], [-6.268, 8.643, 15.006], [-3.148, 3.503, 16.06], [-3.752, 8.281, 16.12], [-1.079, 5.575, 16.077], [1.736, 2.782, 16.196], [-5.868, 6.208, 16.179], [-0.364, 0.694, 16.219], [-0.724, 3.163, 17.534], [-6.178, 8.684, 17.646], [-3.452, 5.859, 17.427], [1.332, 5.25, 17.436], [-4.116, 10.775, 17.774], [-1.348, 7.905, 17.5], [-1.037, 5.556, 18.968], [1.723, 2.8, 18.966], [-3.747, 8.29, 18.944], [-3.131, 3.47, 18.937], [-0.373, 0.735, 18.992], [-5.848, 6.203, 18.975], [-0.713, 3.154, 20.318], [-6.299, 8.621, 20.21], [-3.419, 5.895, 20.198], [1.36, 5.23, 20.223], [-4.19, 10.681, 20.432], [-1.34, 7.964, 20.392]]}}], "notes_on_the_results": {"notes": ["at electron barriers under 0.17 eV the Fermi level is inside r²SCAN's own conduction band, whose electrons may hold the barrier up", "in 1 of its 4 cells the two crystals have mixed, so the interface isn't abrupt: the barrier there is that of the mixed layer found, and not of the contact's own crystal and face, and the interface energy includes the heat of that reaction, as far as this thin cell and short search let it go", "the search could add or remove atoms at the chemical potentials given, as if from a reservoir, and the interface energy includes what that gained; had the two crystals been their only source, with pure elements left over or the alloy's proportions shifted, the same cells would give 1.03 J/m², or less if those elements reacted in turn", "along (001) this ordered alloy is a stack of pure planes, and the search tried only three of each face's four endings, so which parent compound's layer meets the contact, and a surplus of up to a plane, may come from that limit or from only a slight preference", "the calculated gap is 0.2 to 0.4 eV narrower than the measured one"]}, "run_times": ["structure search with the learned potential PET-MAD, 5 runs (115 to 146 atoms): 705 to 941 s each on 16 vCPUs (AMD EPYC).", "r²SCAN relaxation in our DFT code, 4 runs (115 to 146 atoms): 187 to 618 s each on 16 vCPUs (AMD EPYC, Intel Xeon).", "r²SCAN single point in our DFT code (116 atoms): 1,673 s on 16 vCPUs (Intel Xeon).", "r²SCAN single point in our DFT code, 2 runs (115 to 126 atoms): 98 to 283 s each on 16 vCPUs (AMD EPYC, Intel Xeon).", "r²SCAN single point in our DFT code (146 atoms): 245 s on 60 vCPUs (AMD EPYC)."]}